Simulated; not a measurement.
{"formula": "BaSrInNbO6", "space_group": "F-43m", "property": "piezoelectric response", "method": {"name": "r²SCAN, from the Berry phases and stresses of strained cells, the Born charges and the vibrations at Γ, at 0 K", "program": "dft", "known_error": "In our tests of r²SCAN on three crystals like wurtzite, d₃₃ was 2 to 20% from the measured one, and a soft crystal's coefficients, or those whose electrons' and atoms' parts largely cancel, can be much further off."}, "notes": ["The remaining notes are on the crystal's structure and ground state.", "In a wide-gap oxide of Ti, V, Nb, Ta, Mo or W, the gap in r²SCAN is typically 0 to 15% below the measured edge of absorption, by our tests."], "caution": "Some of these results are doubtful; see the notes after them.", "values": {"largest_longitudinal_e_C_per_m2": null, "largest_longitudinal_d_pC_per_N": null, "largest_shear_d_pC_per_N": null, "size_of_hydrostatic_d_pC_per_N": null, "largest_longitudinal_g_mV_m_per_N": null, "largest_thickness_coupling_k2_percent": null, "largest_shear_thickness_coupling_k2_percent": null, "largest_clamped_film_e31f_C_per_m2": null, "largest_harvesting_figure_GPa": null, "e_C_per_m2": null, "d_pC_per_N": null}, "structure": {"cell": {"a": 8.243}, "sites": [["Ba", "4a", 0, 0, 0], ["Sr", "4b", 0.5, 0.5, 0.5], ["In", "4c", 0.25, 0.25, 0.25], ["Nb", "4d", 0.75, 0.75, 0.75], ["O", "24g", 0.5096, 0.25, 0.25]], "relaxed_in": "r²SCAN", "starting_structure": "a calculated one from the Materials Project"}, "ground_state": {"method": "r²SCAN", "program": "dft", "energy_above_hull_meV_per_atom": 23, "magnetic_order": "none"}, "notes_on_the_results": {"notes": ["No reliable coefficients were found. A vibration at Γ is imaginary, at 123i cm⁻¹, so in r²SCAN the crystal would distort, unless zero-point motion or heat holds it. The response to a strain is given only at a minimum. That vibration's kinetic energy is 100% O. Moving the atoms along the vibration at 123i cm⁻¹ would lower the space group to I-4, R3 or Cm, or further, depending on how its components are combined."]}, "run_times": {"this_property": ["r²SCAN DFPT Γ-point phonons, permittivity and Born charges with their ground state (10 atoms, 4×4×4 k-mesh, further k-points of its own for the field's response): 29 s on 4 vCPUs (AMD EPYC)."]}}